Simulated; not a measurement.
{"formula": "RbAuH2F8", "space_group": "C2/m", "property": "refractive index and optical absorption", "method": {"name": "r²SCAN+rVV10 by independent particles, moved to HSE06's gap, without excitons, local fields, phonons or spin–orbit coupling", "program": "dft", "known_error": "In our tests on 54 crystals with direct gaps over 1.2 eV, it missed the refractive index measured below the gap by 3% on average, while Abbe numbers were about a quarter too high, and absorption near the edge was often only half the measured."}, "notes": ["If p, d or f levels of Au form a band edge, spin–orbit coupling mixes them, which can brighten a weak or forbidden transition, though not one that parity forbids, and can shrink the spread between polarisations.", "If this gap lies between the filled and the empty d levels of Au, excitations within that shell can absorb light far below it.", "The onsets share the error of HSE06's gap. In our one test on a compound with trivalent Cu, Ag or Au, the mixed-valent AgO, HSE06's gap was a few tenths of an eV narrower than the measured one, though it often overstates other metals' gaps between d levels.", "Coordinates of k are in the reciprocal axes of the conventional cell.", "The remaining notes are on the crystal's structure and ground state.", "In our tests on compounds of Rh, Ir, Pd, Pt or Au with oxygen or a halogen, the gap in r²SCAN+rVV10 was typically 30 to 50% narrower than HSE06's, which may itself be too wide."], "caution": "The crystal's structure or ground state is in some doubt; see the notes after the results.", "values": {"refractive_index_at_long_wavelengths": 1.59, "electronic_permittivity": 2.52, "refractive_index_at_589_nm": 1.62, "refractive_index_at_589_nm_by_polarisation": {"along b": 1.59, "at 18° from a": 1.61, "at 30° from c": 1.65}, "birefringence_at_long_wavelengths": 0.052, "birefringence_at_589_nm": 0.054, "abbe_number": 29, "onset_of_direct_absorption_at_1_per_μm_eV": 4.61, "onset_above_band_gap_eV": 0.26, "onset_of_direct_absorption_at_10_per_μm_eV": 4.8, "direct_absorption_at_589_nm_per_μm": 0, "efficiency_of_an_ideal_solar_cell_0.5_μm_thick_by_direct_absorption_percent": 0.0}, "structure": {"cell": {"a": 8.299, "b": 5.398, "c": 7.826, "beta": 102.18}, "sites": [["Rb", "2a", 0, 0, 0], ["Au", "2c", 0, 0, 0.5], ["H", "4i", 0.3123, 0, 0.7596], ["F", "4i", 0.2355, 0, 0.5436], ["F", "4i", 0.3262, 0, 0.8832], ["F", "8j", 0.0143, 0.2431, 0.6795]], "relaxed_in": "r²SCAN+rVV10", "starting_structure": "a calculated one from the Alexandria database"}, "ground_state": {"method": "r²SCAN+rVV10", "program": "dft", "energy_above_hull_meV_per_atom": 38, "magnetic_order": "none"}, "notes_on_the_results": {"notes": ["Every transition is moved up by 1.64 eV, which makes the least direct gap 4.35 eV, as in HSE06. That is also its band gap, to within 0.02 eV.", "The transition across r²SCAN+rVV10's least direct gap, at the zone-boundary point k = (1, 0, 0), is forbidden or nearly so: its Kane energy 2|p|²/m is under 0.01 eV. The first transition at that point whose mean Kane energy is 1 eV or more lies 2.88 eV higher.", "Some polarisation reaches 1 per μm at 4.55 eV, and at 4.76 eV all of them do, a spread of 0.20 eV. The first polarisation lies nearly perpendicular to the bc plane and the last at 6° from c, 88° apart.", "Up to 11 eV, the mean ε₂, smoothed by 0.1 eV, has peaks of 0.55 at 4.8 eV, 2.5 at 6.1 eV and 9.9 at 7.6 eV.", "In hindsight, the test on AgO probably shows no error of HSE06's.", "The remaining notes are on the crystal's structure and ground state.", "The crystal's relaxation began in space group P-1 with 12 atoms in the primitive cell, and ended within 0.03 Å of the higher symmetry of space group C2/m.", "The crystal's strongest bonds, judged by their lengths, formed layers before its relaxation, and now form a three-dimensional network."]}, "run_times": {"this_property": ["HSE06 single point with band energies (12 atoms, 60 k-points, bands at 8 k-points): 22 s on 16 vCPUs (Intel Xeon).", "r²SCAN+rVV10 single point with independent-particle optics (12 atoms, 108 k-points, 80 bands, k·p interpolation between the k-points): 14 s on 16 vCPUs (Intel Xeon).", "r²SCAN+rVV10 single point with independent-particle optics (12 atoms, 108 k-points, 1 k-point for the optics, 20 empty bands): 14 s on 16 vCPUs (Intel Xeon).", "Together these used 13 vCPU-minutes."]}}